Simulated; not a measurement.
{"formula": "B", "space_group": "Pnnm", "property": "point defect", "of": {"defect": "interstitial Cu"}, "method": {"name": "r²SCAN supercell at one k-point, searched from several starting structures in PBEsol, corrected for its size, and set against HSE06's band edges", "program": "VASP 6.6.1, with our DFT code for the band edges and the permittivity, and pydefect 0.10.1 for the correction", "known_error": "This sort of defect wasn't checked systematically, but donors' levels deeper than 0.1 eV were 0.4 eV from measured ones on average, and anion vacancies' 0.6 eV; formation energies were 0.5 eV off for Schottky and Frenkel pairs, nearly all in halides, and a like calculation of neutral oxygen vacancies was 0.8 eV off."}, "notes": ["Charges from +3 to −1 were calculated, in a supercell of 112 atoms whose images lie 10.1 Å apart. There, at one mean-value k-point, away from Γ, VASP relaxed twelve defect structures with PBEsol, and then, with r²SCAN, the best at each charge that the defect held. A relaxation stops, often at its first step in the second functional, once it is predicted to gain under 4 meV more in the first or 8 meV in the second, and that gain is counted. One that runs out of steps may have up to 50 meV left. The size correction (after Kumagai and Oba) uses a static permittivity of 9 to 21 by axis.", "Where Cu has a partly filled d or f shell, its levels are less sure, since r²SCAN misplaces such a shell.", "Only its likeliest places were calculated, so a lower one may have been missed. Only the nearest neighbours are listed, so longer bonds may be left out.", "The remaining notes are on the crystal's structure and ground state.", "A real form can lie above another if it is made at high pressure or temperature. DFT can also misrank two forms, as r²SCAN puts rutile above anatase, and hcp Co above bcc.", "The gap in r²SCAN is typically 20 to 30% too narrow, by our tests."], "caution": "The crystal's structure or ground state is in some doubt; see the notes after the results.", "values": {"host_band_gap_eV": 2.21, "stable_charges": [1, 0], "transition_levels": [{"charges": "+1/0", "above_valence_band_eV": 2.17, "below_conduction_band_eV": 0.04, "kind": "shallow donor"}], "formation_energy_with_fermi_level_at_valence_band_top_eV": {"+1": 1.87, "0": 4.04, "-1": 6.71}, "formation_energy_with_fermi_level_in_mid_gap_eV": 2.97, "growth_for_these_energies": {"favours_the_defect": "most", "chemical_potentials_from_elements_at_0_K_eV": {"Cu": 0.0}, "in_equilibrium_with": ["elemental Cu"]}}, "structure": {"cell": {"a": 5.032, "b": 5.6, "c": 6.935}, "sites": [["B", "4g", 0.1479, 0.2292, 0], ["B", "4g", 0.3302, 0.9807, 0], ["B", "4g", 0.3357, 0.4924, 0], ["B", "8h", 0.1531, 0.4072, 0.2081], ["B", "8h", 0.1606, 0.7192, 0.1253]], "relaxed_in": "r²SCAN", "starting_structure": "a calculated one from the Materials Project"}, "ground_state": {"method": "r²SCAN", "program": "our DFT code", "energy_above_hull_meV_per_atom": 29, "magnetic_order": "none"}, "notes_on_the_results": {"notes": ["Aligned by the mean electrostatic potential, HSE06's valence-band top lies 0.44 eV below r²SCAN's, and its conduction-band bottom 0.16 eV above r²SCAN's, whose gap is 1.61 eV with the supercell's settings. Unless it is said below, a deep level stays put while those edges move, so its depth changes by that edge's shift.", "The level (+1/0) is shallow: no deeper state of its electron was found by a search that began in PBEsol, and a hydrogen-like model with a calculated band mass of 0.51 free-electron masses binds it by roughly 0.043 eV. No negative state was found to be stable in the gap (though the crossing (+1/−1) lies only 0.21 eV inside the conduction band).", "At a charge of +1, it has 14 B at 2.00 to 2.44 Å.", "At a charge of −1 it or the atoms near it can rearrange, but the best such structure that was found misses being stable by 0.46 eV where it comes nearest: it has 10 B at 1.87 to 2.19 Å.", "The remaining notes are on the crystal's structure and ground state.", "Another structure of this formula, a measured one (COD 9017847) in space group R-3m, lies 29 meV per atom below the crystal."]}, "run_times": {"this_property": ["Our DFT code, r²SCAN single point (28 atoms, 48 k-points): 5 s on 4 vCPUs (AMD EPYC).", "Our DFT code, HSE06 single point with band energies (28 atoms, 54 k-points, bands at 7 k-points): 84 s on 16 vCPUs (AMD EPYC).", "Our DFT code, r²SCAN single point with band energies (28 atoms, 108 k-points, bands at 4 k-points): 21 s on 4 vCPUs (AMD EPYC 7R43).", "Our DFT code, r²SCAN DFPT Γ-point phonons, permittivity and Born charges with their ground state (28 atoms, 72 k-points, further k-points of its own for the field's response): 5 s on one H100 GPU.", "pydefect, finite-size charge corrections, 14 runs: 2 s each on 4 vCPUs (Intel Xeon), summing to 28 s.", "Its runs, timed or not, include those on the perfect crystal, and any on an element, but not those behind its hull of competing phases."]}}